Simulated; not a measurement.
{"subject": "A step of wet etching: the Si–P bond of SiH₂(OH)–PH₂, attacked in water by OH⁻, with 3 further water molecules", "context": "The cluster is a free molecule that stands for one site of phosphorus-doped silicon, with no lattice to hold it. The etchant is met in TMAH, KOH and ammonia baths. Clusters and etchants are crossed systematically, so this needn't be a workable etch, and one step's rate isn't a film's etch rate.", "cluster_smiles": "O[SiH2:1][PH2:2]", "etchant_smiles": "[OH-:3]", "numbered_atoms": "1 is the centre, 2 leaves it, and 3 or an atom like it attacks. Protons on N, O, S and halogens are free to move, so the names are of the starting forms.", "total_charge": -1, "method": {"search": "A learned potential (OrbMol-v2), with a correction for the solvent that we fitted to DFT, searched at random for the complexes, intermediates and saddles, with protons passing directly or by way of the other molecules. It kept only paths on which the named etchant breaks the named bond, though a water may bind the centre too, and which leave the cluster's other bonds whole. So an attack by another of the molecules, on another bond or on a capping group may be faster. Most of that search ran on a quicker network that we taught to copy the potential, which then refined the lowest. All structures are closed shells, so no path by way of radicals, or of the solid's own electrons and holes, was searched.", "structures_and_vibrations": "B3LYP-D4 in PySCF, in a C-PCM continuum of water with SMD's radii (but at least 2 Å for metals), then converged the lowest candidates, followed each saddle downhill to both its ends by relaxations in short steps, and gave the vibrations, by differences of its forces. Its basis is def2-SVP on H to F, and def2-TZVP on heavier atoms without the main groups' f functions, with diffuse functions on N, chalcogens and halogens. Every structure, vibration and energy here is from DFT or beyond. ", "energies": "Final energies are single points by PySCF, in the def2-TZVPD basis with density fitting, in SMD's continuum of water at 25 °C, with SMD18's radii for Br and I and at least 2 Å for each metal. Elements past Kr have def2's scalar-relativistic core potentials, and there is no other relativity, no spin–orbit coupling and no counterpoise correction. The second continuum is C-PCM, with 1.2 times the van der Waals radii (1.32 Å for H, and at least 2.4 Å for metals) and no surface tensions. The values in a vacuum are on the same structures. There most ions with two or more negative charges don't bind their last electrons, which only the basis holds in. CCSD(T) is a composite estimate of its basis limit in a vacuum, with ωB97M-V's solvation energy added: Hartree–Fock in quadruple zeta, MP2's correlation extrapolated from triple and quadruple zeta (both by PySCF), and Psi4's DLPNO-CCSD(T) less its local MP2 in triple zeta, with its normal cut-offs, but for a tight one on pairs and looser ones on triples. The bases are jun-cc-pV(n+d)Z for H, B to F and Al to Cl, cc-pwCVnZ for the d block, and aug-cc-pwCVnZ less its highest diffuse shell for the heavier p block, with core potentials from Cu on. The d block's outer cores and the heavier p block's d shells are correlated, and other cores are frozen. On 14 small reactions of ours, the local approximation was 0.014 eV (0.6% of their mean size) from canonical CCSD(T) on average, and at most 0.04 eV (3%), and bound every complex a little too weakly.", "charges_and_bond_orders": "Charges, Wiberg's bond orders (both in intrinsic atomic orbitals) and frontier levels are ωB97M-V's in SMD. Atoms are numbered by their lines in that point's own structure, and angles are in degrees.", "free_energies": "A free energy adds to each method's energy the zero-point and thermal terms of a rigid rotor and harmonic oscillator, with Grimme's free-rotor entropy for soft modes, at 1 mol/L. Each state is the lowest arrangement that was found for it, with no symmetry number or entropy of conformers, so values are for one bond. Changes of conformer and of hydrogen bonds, the moves of protons away from an intermediate's centre or within the reactants' and products' complexes, and a metal's uptake of water are all taken to be fast.", "barriers_and_rates": "The barrier is the largest rise in free energy along the path, from the separate reactants, their complex, or any intermediate that is reached before that rise's top. B3LYP-D4, with estimated thermal terms, judges which minima off the path are so reached. But where such a minimum seemed deep enough to raise the barrier, and its way in lay within about 30 kJ/mol of that top, ωB97M-V at 25 °C settles it for all methods. Every method's barrier is along the path that is lowest by ωB97M-V, which needn't be its own lowest. Rates are Eyring's, with no tunnelling or recrossing. The continuum is that of pure water at 25 °C at every temperature, which is a rough stand-in for a hot or concentrated bath, and its own entropy is counted in the energy. Bringing molecules together costs a gas's entropy here, so a barrier from the separate reactants probably grows too fast with temperature, by roughly 15 kJ/mol in 100 K, and these rates give no reliable activation energy."}, "known_errors": "These calculations missed their check against measurements, in every method. On 31 measured rates of molecules in water, ωB97M-V's barriers are 13 kJ/mol (17%) off on average, which is over a hundredfold in rate. It orders 49 of 53 clearly different pairs of molecules' rates rightly, but its differences are about as far off as the measured ones are large. Against 19 etch rates of Si, Ge and their compounds, each taken as one site's barrier, it's 27 kJ/mol (30%) off, and orders only 16 of 21 clear pairs rightly, so it doesn't predict selectivities. Its 22 activation energies are 30 kJ/mol (51%) too low on average. No molecule tested an oxidation, fluoride's attack on Si, or any bond of Si or Ge but Si–O, and nothing tested HfO₂, ZrO₂, a low-k film or any III–V compound but AlN. Water's own path also runs in such a bath, so a barrier above water's doesn't mean that this etchant slows the step. In our own tests, three new searches in place of the one, with an earlier and less thorough way of following them up, moved 102 barriers by 4 kJ/mol (6%) on average, 13 of them by over 10, and by at most 26. Converging and vibrating the structures again in a triple-zeta basis on every atom moved 21 smaller cases' barriers by 1.2 kJ/mol (1.4%) on average, and by at most 4. The forces leave out the grid's response. Adding it, on a finer grid, moved 34 structures' free energies by 0.3 kJ/mol on average (0.4% of a typical barrier), and by at most 3.", "separate_reactants": {"about": "The zero of every level is the cluster alone at 1 mol/L, and the etchant together with its waters at 1 mol/L, each in the continuum.", "cluster": {"centre": "Si2", "centre's_charge": 1.01, "centre's_neighbours": [{"atoms": "Si2–P3", "group": "PH₂, which leaves", "length_ang": 2.26, "bond_order": 0.98, "charge": -0.17}, {"atoms": "Si2–O1", "group": "OH", "length_ang": 1.663, "bond_order": 0.74, "charge": -0.91, "hydrogen_bonds_accepted": 0, "angle_from_the_leaving_atom": 115}, {"atoms": "Si2–H5", "group": "H", "length_ang": 1.486, "bond_order": 0.89, "charge": -0.18, "angle_from_the_leaving_atom": 107}, {"atoms": "Si2–H6", "group": "H", "length_ang": 1.48, "bond_order": 0.92, "charge": -0.16, "angle_from_the_leaving_atom": 109}], "highest_filled_eV": -9.436, "lowest_empty_eV": 1.012}, "etchant_with_its_waters": {"molecules": "OH⁻ + 3 H₂O", "highest_filled_eV": -9.85}}, "mechanism": "associative: the centre takes a new group, and the bond breaks afterwards", "lowest_path_found": [{"point": "the reactants' complex", "molecules": "SiH₄PO⁻ + 4 H₂O", "free_energy_at_25_C_kJ_per_mol": {"ωB97M-V": -12.4, "PBE0-D3(BJ)": -12.7, "r²SCAN-D4": -18.1, "LC-ωPBE-D3(BJ)": -6.8, "CCSD(T)": -15.9, "ωB97M-V in C-PCM": -17.6}, "energy_without_thermal_terms_by_ωB97M-V_kJ_per_mol": -76.7, "centre": "Si2", "centre's_charge": 1.0, "centre's_neighbours": [{"atoms": "Si2–P3", "group": "PH₂, which leaves", "length_ang": 2.283, "bond_order": 0.92, "charge": -0.22}, {"atoms": "Si2–O1", "group": "O", "length_ang": 1.606, "bond_order": 0.92, "charge": -1.04, "hydrogen_bonds_accepted": 3, "angle_from_the_leaving_atom": 116}, {"atoms": "Si2–H9", "group": "H", "length_ang": 1.497, "bond_order": 0.87, "charge": -0.21, "angle_from_the_leaving_atom": 104}, {"atoms": "Si2–H10", "group": "H", "length_ang": 1.497, "bond_order": 0.87, "charge": -0.21, "angle_from_the_leaving_atom": 104}]}, {"point": "saddle 1", "what": "Between the two ends of its descents, Si2–O5 forms.", "unstable_mode_per_cm": "68i", "that_mode_mostly_changes": ["Si2–O5"], "free_energy_at_25_C_kJ_per_mol": {"ωB97M-V": 44.2, "PBE0-D3(BJ)": 45.2, "r²SCAN-D4": 37.2, "LC-ωPBE-D3(BJ)": 50.2, "CCSD(T)": 49.2, "ωB97M-V in C-PCM": 36.8}, "energy_without_thermal_terms_by_ωB97M-V_kJ_per_mol": -22.4, "centre": "Si2", "centre's_charge": 1.01, "centre's_neighbours": [{"atoms": "Si2–P3", "group": "PH₂, which leaves", "length_ang": 2.269, "bond_order": 0.94, "charge": -0.19}, {"atoms": "Si2–O1", "group": "OH", "length_ang": 1.653, "bond_order": 0.77, "charge": -0.93, "hydrogen_bonds_accepted": 0, "angle_from_the_leaving_atom": 114}, {"atoms": "Si2–O5", "group": "OH", "length_ang": 2.823, "bond_order": 0.08, "charge": -0.94, "hydrogen_bonds_accepted": 2, "angle_from_the_leaving_atom": 74}, {"atoms": "Si2–H9", "group": "H", "length_ang": 1.494, "bond_order": 0.88, "charge": -0.21, "angle_from_the_leaving_atom": 106}, {"atoms": "Si2–H10", "group": "H", "length_ang": 1.481, "bond_order": 0.88, "charge": -0.19, "angle_from_the_leaving_atom": 114}]}, {"point": "intermediate 1", "what": "an adduct", "molecules": "SiH₆PO₂⁻ + 3 H₂O", "free_energy_at_25_C_kJ_per_mol": {"ωB97M-V": 1.4, "PBE0-D3(BJ)": 5.9, "r²SCAN-D4": 0.9, "LC-ωPBE-D3(BJ)": 11.2, "CCSD(T)": -0.3, "ωB97M-V in C-PCM": -7.0}, "energy_without_thermal_terms_by_ωB97M-V_kJ_per_mol": -69.3, "centre": "Si2", "centre's_charge": 1.13, "centre's_neighbours": [{"atoms": "Si2–P3", "group": "PH₂, which leaves", "length_ang": 2.477, "bond_order": 0.68, "charge": -0.39}, {"atoms": "Si2–O1", "group": "OH", "length_ang": 1.703, "bond_order": 0.67, "charge": -0.88, "hydrogen_bonds_accepted": 1, "angle_from_the_leaving_atom": 93}, {"atoms": "Si2–O4", "group": "OH", "length_ang": 1.798, "bond_order": 0.48, "charge": -0.88, "hydrogen_bonds_accepted": 2, "angle_from_the_leaving_atom": 179}, {"atoms": "Si2–H9", "group": "H", "length_ang": 1.495, "bond_order": 0.84, "charge": -0.24, "angle_from_the_leaving_atom": 87}, {"atoms": "Si2–H10", "group": "H", "length_ang": 1.495, "bond_order": 0.84, "charge": -0.23, "angle_from_the_leaving_atom": 86}]}, {"point": "saddle 2", "what": "Between the two ends of its descents, Si2–P3 breaks.", "unstable_mode_per_cm": "96i", "that_mode_mostly_changes": ["Si2–P3"], "free_energy_at_25_C_kJ_per_mol": {"ωB97M-V": 3.8, "PBE0-D3(BJ)": 12.2, "r²SCAN-D4": 7.8, "LC-ωPBE-D3(BJ)": 20.0, "CCSD(T)": 3.4, "ωB97M-V in C-PCM": -6.9}, "energy_without_thermal_terms_by_ωB97M-V_kJ_per_mol": -64.5, "centre": "Si2", "centre's_charge": 1.27, "centre's_neighbours": [{"atoms": "Si2–P3", "group": "PH₂, which leaves", "length_ang": 2.964, "bond_order": 0.32, "charge": -0.65}, {"atoms": "Si2–O1", "group": "OH", "length_ang": 1.696, "bond_order": 0.65, "charge": -0.92, "hydrogen_bonds_accepted": 1, "angle_from_the_leaving_atom": 177}, {"atoms": "Si2–O7", "group": "OH", "length_ang": 1.682, "bond_order": 0.69, "charge": -0.9, "hydrogen_bonds_accepted": 1, "angle_from_the_leaving_atom": 83}, {"atoms": "Si2–H9", "group": "H", "length_ang": 1.478, "bond_order": 0.86, "charge": -0.22, "angle_from_the_leaving_atom": 78}, {"atoms": "Si2–H10", "group": "H", "length_ang": 1.475, "bond_order": 0.87, "charge": -0.21, "angle_from_the_leaving_atom": 78}]}, {"point": "intermediate 2", "what": "an intermediate with the bond broken and a new group on the centre", "molecules": "SiH₄O₂ + H₂P⁻ + 3 H₂O", "free_energy_at_25_C_kJ_per_mol": {"ωB97M-V": -26.6, "PBE0-D3(BJ)": -24.4, "r²SCAN-D4": -28.0, "LC-ωPBE-D3(BJ)": -14.1, "CCSD(T)": -27.4, "ωB97M-V in C-PCM": -38.0}, "energy_without_thermal_terms_by_ωB97M-V_kJ_per_mol": -88.8, "centre": "Si2", "centre's_charge": 1.37, "centre's_neighbours": [{"atoms": "Si2–P3", "group": "PH₂, which leaves", "length_ang": 4.017, "bond_order": 0, "charge": -0.63}, {"atoms": "Si2–O1", "group": "OH", "length_ang": 1.647, "bond_order": 0.77, "charge": -0.95, "hydrogen_bonds_accepted": 0, "angle_from_the_leaving_atom": 50}, {"atoms": "Si2–O4", "group": "OH", "length_ang": 1.646, "bond_order": 0.77, "charge": -0.95, "hydrogen_bonds_accepted": 0, "angle_from_the_leaving_atom": 94}, {"atoms": "Si2–H9", "group": "H", "length_ang": 1.478, "bond_order": 0.9, "charge": -0.19, "angle_from_the_leaving_atom": 155}, {"atoms": "Si2–H10", "group": "H", "length_ang": 1.486, "bond_order": 0.85, "charge": -0.24, "angle_from_the_leaving_atom": 74}]}, {"point": "saddle 3", "what": "Between the two ends of its descents, H15 moves from O5 to P3.", "unstable_mode_per_cm": "1191i", "that_mode_mostly_changes": ["O5–H15", "P3–H15"], "free_energy_at_25_C_kJ_per_mol": {"ωB97M-V": -17.1, "PBE0-D3(BJ)": -18.1, "r²SCAN-D4": -29.8, "LC-ωPBE-D3(BJ)": -6.8, "CCSD(T)": -16.3, "ωB97M-V in C-PCM": -27.2}, "energy_without_thermal_terms_by_ωB97M-V_kJ_per_mol": -71.5, "centre": "Si2", "centre's_charge": 1.35, "centre's_neighbours": [{"atoms": "Si2–P3", "group": "PH₂, which leaves", "length_ang": 3.988, "bond_order": 0, "charge": -0.47}, {"atoms": "Si2–O1", "group": "OH", "length_ang": 1.655, "bond_order": 0.75, "charge": -0.95, "hydrogen_bonds_accepted": 0, "angle_from_the_leaving_atom": 110}, {"atoms": "Si2–O5", "group": "OH", "length_ang": 1.626, "bond_order": 0.84, "charge": -0.99, "hydrogen_bonds_accepted": 1, "angle_from_the_leaving_atom": 42}, {"atoms": "Si2–H9", "group": "H", "length_ang": 1.491, "bond_order": 0.85, "charge": -0.24, "angle_from_the_leaving_atom": 72}, {"atoms": "Si2–H10", "group": "H", "length_ang": 1.485, "bond_order": 0.88, "charge": -0.21, "angle_from_the_leaving_atom": 143}], "other_changing_bonds": [{"atoms": "P3–H15", "length_ang": 1.757, "bond_order": 0.51}, {"atoms": "O5–H15", "length_ang": 1.225, "bond_order": 0.41}]}, {"point": "the products' complex", "molecules": "SiH₃O₂⁻ + H₃P + 3 H₂O", "free_energy_at_25_C_kJ_per_mol": {"ωB97M-V": -78.4, "PBE0-D3(BJ)": -64.2, "r²SCAN-D4": -75.9, "LC-ωPBE-D3(BJ)": -66.5, "CCSD(T)": -77.3, "ωB97M-V in C-PCM": -79.4}, "energy_without_thermal_terms_by_ωB97M-V_kJ_per_mol": -137.3, "centre": "Si2", "centre's_charge": 1.34, "centre's_neighbours": [{"atoms": "Si2–P3", "group": "PH₃, which leaves", "length_ang": 4.822, "bond_order": 0, "charge": 0.04}, {"atoms": "Si2–O1", "group": "OH", "length_ang": 1.67, "bond_order": 0.71, "charge": -0.96, "hydrogen_bonds_accepted": 0}, {"atoms": "Si2–O5", "group": "O", "length_ang": 1.6, "bond_order": 0.95, "charge": -1.1, "hydrogen_bonds_accepted": 2}, {"atoms": "Si2–H9", "group": "H", "length_ang": 1.499, "bond_order": 0.83, "charge": -0.26}, {"atoms": "Si2–H10", "group": "H", "length_ang": 1.493, "bond_order": 0.85, "charge": -0.24}]}], "barrier": {"at_25_C_kJ_per_mol": {"ωB97M-V": 56.6, "PBE0-D3(BJ)": 57.9, "r²SCAN-D4": 55.2, "LC-ωPBE-D3(BJ)": 56.9, "CCSD(T)": 65.1, "ωB97M-V in C-PCM": 54.4}, "range_over_the_methods_kJ_per_mol": 10.7, "that_range_as_percent_of_ωB97M-V's_barrier": 19, "by_ωB97M-V_it_runs": "from the reactants' complex to saddle 1", "its_parts_by_ωB97M-V_kJ_per_mol": {"energy_in_a_vacuum": 44.6, "the_continuum": 9.7, "zero_point_energy": -4.6, "thermal_enthalpy": -4.2, "minus_T_times_entropy": 11.1}, "the_same_rise_by_the_structures'_B3LYP-D4_kJ_per_mol": 60.8}, "rates": [{"celsius": 25, "barrier_by_ωB97M-V_kJ_per_mol": 56.6, "log10_of_the_rate_per_second_with_1_mol_per_L_of_etchant": {"ωB97M-V": 2.9, "PBE0-D3(BJ)": 2.7, "r²SCAN-D4": 3.1, "LC-ωPBE-D3(BJ)": 2.8, "CCSD(T)": 1.4, "ωB97M-V in C-PCM": 3.3}, "log10_of_the_dilute_rate_constant_from_the_separate_reactants_by_ωB97M-V_L_per_mol_s": 5.1}, {"celsius": 80, "barrier_by_ωB97M-V_kJ_per_mol": 58.2, "log10_of_the_rate_per_second_with_1_mol_per_L_of_etchant": {"ωB97M-V": 4.3, "PBE0-D3(BJ)": 4.1, "r²SCAN-D4": 4.5, "LC-ωPBE-D3(BJ)": 3.9, "CCSD(T)": 3.0, "ωB97M-V in C-PCM": 4.6}}], "net_reaction": {"about": "That bond's reaction with the neutral reagent, between separate molecules in the continuum with no explicit water, each at 1 mol/L but for water, which is pure. Against eight measured equilibria, ωB97M-V's net reactions are 28 kJ/mol (109%) too favourable for the four in which HF replaces a borate's OH, and 6 (47%) off on average for the rest.", "smiles": "O + O[SiH2]P >> O[SiH2]O + P", "free_energy_at_25_C_kJ_per_mol": {"ωB97M-V": -88.4, "PBE0-D3(BJ)": -72.6, "r²SCAN-D4": -83.2, "LC-ωPBE-D3(BJ)": -79.0, "CCSD(T)": -85.4, "ωB97M-V in C-PCM": -93.8}, "energy_without_thermal_terms_by_ωB97M-V_kJ_per_mol": -73.3}, "starts_in_the_search": 8840, "series": ["SiH₂(OH) bound to a dopant, in which what changes is the group that leaves", "SiH₂(OH)–PH₂ with each etchant"], "structures_ang": {"the separate cluster": ["O -0.618 0.122 1.534", "Si -0.725 0.323 -0.113", "P 1.170 -0.097 -1.269", "H -0.340 -0.743 1.875", "H -1.784 -0.552 -0.681", "H -1.094 1.745 -0.291", "H 2.025 0.583 -0.359", "H 1.367 -1.383 -0.695"], "the reactants' complex": ["O 0.218 0.640 0.221", "Si -0.273 2.167 0.302", "P -2.488 2.523 -0.122", "O 1.111 -2.813 -0.174", "O 1.836 -0.454 -1.542", "O 1.674 -0.782 1.977", "O -1.332 -1.491 0.320", "H 0.193 -2.507 0.001", "H -0.061 2.778 1.651", "H 0.431 3.053 -0.677", "H -2.533 1.725 -1.299", "H -2.962 1.494 0.738", "H 1.468 -2.091 -0.739", "H 1.207 0.032 -0.924", "H 1.434 -0.383 -2.420", "H 1.143 -0.174 1.393", "H 1.664 -1.613 1.469", "H -0.809 -0.633 0.271", "H -1.923 -1.470 -0.446"], "saddle 1": ["O -0.237 1.412 1.269", "Si -0.712 -0.060 1.853", "P -2.367 -1.041 0.651", "O -0.674 0.269 -2.430", "O 0.472 -0.973 -0.542", "O 2.777 0.074 -0.579", "O 0.955 2.107 -1.121", "H 0.185 1.535 0.384", "H -1.340 0.340 3.148", "H 0.402 -0.972 2.201", "H -3.229 -1.295 1.757", "H -1.810 -2.344 0.631", "H -0.261 -0.318 -1.678", "H 3.088 0.149 0.335", "H 0.395 -1.935 -0.488", "H 1.870 -0.435 -0.524", "H -1.599 0.392 -2.170", "H 0.357 1.585 -1.706", "H 1.729 1.510 -0.990"], "intermediate 1": ["O 0.604 0.926 -0.324", "Si -0.321 0.990 1.104", "P 0.016 3.432 1.353", "O -0.555 -0.785 0.940", "O -1.715 -1.774 -1.305", "O 0.825 -1.006 -2.295", "O 1.594 -2.341 0.215", "H 0.919 1.801 -0.593", "H -1.786 1.283 1.058", "H 0.300 0.863 2.458", "H -0.278 3.915 0.043", "H 1.428 3.555 1.195", "H 0.849 -1.802 0.579", "H -1.848 -2.721 -1.151", "H -1.340 -1.426 -0.452", "H 0.810 -0.269 -1.640", "H -0.061 -1.406 -2.165", "H 1.578 -2.088 -0.728", "H -1.019 -1.149 1.708"], "saddle 2": ["O 0.852 1.185 -0.453", "Si -0.101 0.169 -1.421", "P -1.862 -1.470 -3.152", "O 0.120 -0.532 2.406", "O 2.610 -0.178 1.223", "O -0.274 2.213 1.838", "O -0.551 -0.955 -0.253", "H 1.581 0.747 0.047", "H 0.847 -0.325 -2.442", "H -1.102 1.157 -1.865", "H -1.483 -2.833 -2.944", "H -3.098 -1.617 -2.448", "H -0.193 -0.806 1.514", "H 1.820 -0.351 1.791", "H 3.184 0.393 1.755", "H -1.197 2.462 1.682", "H -0.091 0.427 2.416", "H 0.072 1.940 0.952", "H -1.135 -1.626 -0.649"], "intermediate 2": ["O 0.520 2.993 0.693", "Si 1.031 2.052 1.944", "P -0.057 1.022 -1.783", "O -0.175 1.180 2.647", "O -1.435 -0.467 0.936", "O -0.609 -2.205 -2.189", "O -0.540 -3.036 0.417", "H 0.309 2.486 -0.157", "H 1.546 2.961 2.989", "H 2.091 1.129 1.459", "H 1.276 0.882 -2.265", "H -0.547 1.656 -2.961", "H -0.642 0.514 2.069", "H -1.111 -1.397 0.866", "H -1.175 -0.070 0.078", "H -0.478 -1.215 -2.113", "H 0.102 -2.501 -2.778", "H 0.379 -3.166 0.696", "H -0.487 -2.816 -0.548"], "saddle 3": ["O -1.215 -0.346 -2.026", "Si 0.080 -1.331 -1.722", "P 2.317 0.182 1.213", "O -0.716 1.601 1.703", "O 0.343 -1.595 -0.140", "O -1.084 2.143 -0.954", "O -1.635 -1.001 1.594", "H -0.932 2.002 0.016", "H 1.302 -0.728 -2.327", "H -0.254 -2.595 -2.425", "H 3.253 0.367 0.156", "H 3.115 -0.767 1.913", "H 0.245 1.423 1.748", "H -0.949 -1.285 0.928", "H 1.193 -0.897 0.400", "H -0.299 2.619 -1.265", "H -1.169 0.577 -1.659", "H -2.480 -1.065 1.125", "H -1.115 0.696 1.722"], "the products' complex": ["O 0.343 0.432 -1.932", "Si -0.888 -0.681 -2.114", "P 2.250 0.011 1.482", "O -0.293 2.323 -0.009", "O -1.421 -1.303 -0.740", "O 0.291 -2.794 0.629", "O -1.736 0.382 1.229", "H 0.930 -2.136 0.956", "H -1.994 0.000 -2.862", "H -0.283 -1.695 -3.027", "H 3.434 0.173 2.248", "H 1.548 1.077 2.103", "H 0.478 2.532 0.540", "H -1.662 -0.289 0.470", "H 2.703 0.780 0.379", "H -0.362 -2.244 0.098", "H 0.173 1.157 -1.282", "H -2.679 0.588 1.300", "H -0.831 1.689 0.534"]}, "run_times": ["search by a learned potential (OrbMol-v2) plus a model of solvation, 2 runs (11 to 19 atoms): 298 to 832 s each on 16 vCPUs (AMD EPYC, Intel Xeon).", "convergence of saddles, with the descents to their ends, by B3LYP-D4 in C-PCM water, in PySCF, 3 runs (19 atoms): 277 to 457 s each on 8 vCPUs (AMD EPYC).", "relaxation of the lowest candidates by B3LYP-D4 in C-PCM water, in PySCF, 4 runs (19 atoms): 213 to 319 s each on 8 vCPUs (AMD EPYC).", "vibrations by B3LYP-D4 in C-PCM water, in PySCF, 7 runs (19 atoms): 155 to 298 s each on 16 vCPUs (AMD EPYC, Intel Xeon).", "search by a learned potential (OrbMol-v2) plus a model of solvation, 4 runs (3 to 8 atoms): 10 to 135 s each on 4 vCPUs (AMD EPYC).", "relaxation of the lowest candidates by B3LYP-D4 in C-PCM water, in PySCF, 5 runs (3 to 11 atoms): 14 to 108 s each on 4 vCPUs (AMD EPYC, Intel Xeon).", "vibrations by B3LYP-D4 in C-PCM water, in PySCF, 5 runs (3 to 11 atoms): 7 to 101 s each on 4 vCPUs (AMD EPYC, Intel Xeon).", "def2-TZVPD single points in PySCF, in four functionals in SMD water, and in ωB97M-V also in C-PCM and a vacuum, 12 runs (3 to 19 atoms): 18 to 318 s each on 4 vCPUs (AMD EPYC, Intel Xeon)."]}